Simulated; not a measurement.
{"formula": "Ag4InF8", "space_group": "R-3m", "property": "plasma frequency and Fermi velocity", "method": {"name": "r²SCAN", "program": "The DFT code and BoltzTraP2 26.3.1", "known_error": "In our tests on 28 metals, its plasma frequencies missed the measured ones by 13% in the median and were mostly too high, most of all in the magnets Fe and FeSn, at 1.7 and 2.6 times the measured."}, "notes": ["BoltzTraP2 interpolated the bands from 288 irreducible k-points. The sums over the Fermi surface are at 300 K, without spin–orbit coupling. The plasma frequency is Drude's, unscreened. All electrons are taken to have one mean free path λ, which isn't calculated. Correlations that make electrons heavier are left out.", "These are the figures of the magnetic order that is given, and can change much with that order.", "The remaining notes are on the crystal's structure and ground state.", "Without a U, r²SCAN can turn an insulating oxide or halide with moments into a metal.", "r²SCAN can give a metal moments that are too large, or that the real one lacks, and can choose the wrong order."], "caution": "Some of these results are doubtful; see the notes after them.", "structure": {"cell": {"a": 6.762, "c": 16.941}, "sites": [["Ag", "3a", 0, 0, 0], ["Ag", "9e", 0.5, 0, 0], ["In", "3b", 0, 0, 0.5], ["F", "6c", 0, 0, 0.2765], ["F", "18h", 0.1447, 0.8553, 0.5737]], "relaxed_in": "r²SCAN", "starting_structure": "a calculated one from the Alexandria database"}, "values": {"plasma_frequency_eV": 0.75, "rms_fermi_velocity_1e5_m_per_s": 0.86, "resistivity_times_mean_free_path_1e-16_ohm_m2": 84.8, "lowest_plasma_frequency_eV": 0.09, "highest_plasma_frequency_eV": 0.91, "resistivity_times_mean_free_path_along_best_axis_1e-16_ohm_m2": 57.0, "resistivity_times_mean_free_path_along_worst_axis_1e-16_ohm_m2": null, "spin_polarisation_of_current_percent": -100}, "ground_state": {"method": "r²SCAN", "program": "dft", "energy_above_hull_meV_per_atom": 127, "magnetic_order": "ferromagnetic", "kind_of_order_is_decided_in_this_method": false}, "notes_on_the_results": {"notes": ["The plasma frequency is 0.91 eV in the ab plane and 0.09 along c, with a root mean square of 0.75.", "The resistivity times λ is 57.0 × 10⁻¹⁶ Ω m² in the ab plane and 3200 along c, with a harmonic mean of 84.8. A product of over 999 isn't given as a value, since it is only rough, and the k-mesh's noise can make it far too low.", "The mean plasma frequency is 0.00 eV for the majority spin and 0.75 eV for the minority spin, which add in squares. In these sums the two spins have 0.00 and 0.50 states per eV and atom. With one relaxation time, the current's spin polarisation is 100%, in favour of the minority spin.", "A plasma frequency under 0.2 eV may be mostly the k-mesh's noise.", "The remaining notes are on the crystal's structure and ground state.", "The magnetic order is undecided, since the lowest states are too close to rank with confidence.", "The ground state's Fermi level lies about 0.2 eV below a gap of about 1.0 eV, with 1 hole between them for every 13 atoms."]}, "run_times": {"this_property": ["r²SCAN single point with band energies, 5 runs (13 atoms, 8×8×8 k-mesh, spin-polarised): from 16 s (bands at 44 k-points) to 43 s (bands at 320 k-points) on 16 vCPUs (AMD EPYC), summing to 2.4 min.", "BoltzTraP2, band interpolation and Boltzmann transport, 3 runs (13 atoms, 5 bands): from 3 s (44 irreducible k-points) to 5 s (288 irreducible k-points) on 4 vCPUs (AMD EPYC), summing to 12 s.", "Together these used 38 vCPU-minutes."]}}